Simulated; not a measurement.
{"formula": "Y6P3TeSe2", "space_group": "C2/m", "property": "orbital make-up of the electronic states", "method": {"name": "r²SCAN, with Löwdin's projections of the states", "program": "our DFT code", "known_error": "In our tests on 61 crystals, our DFT code and VASP agreed within 0.05 eV on a centre and 1 point on a share nine times in ten, but another choice of orbitals often changes a share by 10 to 60% of itself, and typically moves a centre by 0.1 eV, or by 0.3 for an early metal's d and 0.7 for a metal's p."}, "notes": ["Our DFT code projects the states on free atoms' orbitals, made orthogonal by Löwdin's method, and our own script averages over energy, so counts and shares are approximate.", "A shell's centre is the mean energy of the middle 80% of its filled states, over all its element's atoms, and its marks are the means around their 10% and 90% points. Its count includes its share of the bonds, so a formally empty shell has one too.", "Energies are from the Fermi level, and states are counted down to −17 eV. A shell may have gaps between its marks, so its centre is a mean and needn't be a level. Weight in a distant band can pull a mark far out, and the centre too.", "Densities of states are of both spins, and are converged to about 5%, except beside narrow peaks and in dips. Those at the Fermi level are averaged over about 0.1 eV, so beside a steep edge they take in its tail.", "The rest of the states lies in shells that aren't named, such as most elements' outer s, or in no orbital, as between the atoms. Most metals' empty p shells aren't projected on, so their neighbours' counts and shares take in part of that weight.", "The d shell of Y is wide enough to take in part of the neighbours' states, so its weight in the filled states and at the Fermi level can be too high.", "These states are calculated without spin–orbit coupling, which would split Se 4p and Te 5p."], "structure": {"cell": {"a": 17.971, "b": 4.06, "c": 8.278, "beta": 104.78}, "sites": [["Y", "4i", 0.1619, 0, 0.0953], ["Y", "4i", 0.1759, 0, 0.5723], ["Y", "4i", 0.4954, 0, 0.7743], ["P", "2a", 0, 0, 0], ["P", "4i", 0.3343, 0, 0.6684], ["Te", "2c", 0, 0, 0.5], ["Se", "4i", 0.3323, 0, 0.1659]], "relaxed_in": "r²SCAN", "starting_structure": "a calculated one from the Alexandria database"}, "values": {"filled_shells": {"Y 4d": {"electrons_per_atom": 2.1, "centre_eV": null, "lower_mark_eV": null, "upper_mark_eV": -0.4}, "P 3p": {"electrons_per_atom": 4.0, "centre_eV": -3.4, "lower_mark_eV": -4.7, "upper_mark_eV": -2.7}, "Te 5s": {"electrons_per_atom": 1.6, "centre_eV": -12.6, "lower_mark_eV": -12.8, "upper_mark_eV": -11.9}, "Te 5p": {"electrons_per_atom": 4.6, "centre_eV": -4.14, "lower_mark_eV": -5.5, "upper_mark_eV": -2.7}, "Se 4p": {"electrons_per_atom": 4.7, "centre_eV": -4.52, "lower_mark_eV": -5.5, "upper_mark_eV": -3.2}}, "states_at_the_fermi_level_per_eV_per_atom": 0.35, "mean_states_per_eV_per_atom_in_ranges_from_the_fermi_level": {"−1.5 to 0 eV": 0.17, "−0.3 to 0 eV": 0.33, "0 to 0.3 eV": 0.33, "0 to 1.5 eV": 0.45}, "shares_at_the_fermi_level_percent": {"Y 4d": 84, "P 3p": 5, "Se 4p": 4, "Te 5p": 2, "the rest": 6}, "states_at_the_fermi_level_per_eV_per_atom_of_its_element": {"Y 4d": 0.58, "P 3p": 0.064, "Te 5s": 0.003, "Te 5p": 0.086, "Se 4p": 0.077}}, "ground_state": {"method": "r²SCAN", "program": "our DFT code", "energy_above_hull_meV_per_atom": 18, "magnetic_order": "none"}, "notes_on_the_results": {"notes": ["Part of Y 4d lies far down, among the s bands, which pull its lower mark down to −9.5 eV, and can pull its centre too, which comes out at −3.67 eV, so neither is given as a value.", "Within 1.5 eV of the Fermi level the density of states, per eV and atom and averaged over about 0.1 eV, is highest (0.66) at the upper end of that range. Unaveraged, it is under 0.002, as in a gap or a very light band, from about −1.77 to −1.42 eV."]}, "run_times": {"this_property": ["Our DFT code, r²SCAN single point with density of states (12 atoms, 405 k-points, 2,312-point k-mesh for the density of states): 97 s on 16 vCPUs (AMD EPYC)."]}}